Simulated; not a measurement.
{"formula": "Be2SnGeAs4", "space_group": "I-4", "property": "point defect", "of": {"defect": "Dy on Sn's site"}, "method": {"name": "r²SCAN supercell at one k-point, searched from several starting structures in PBEsol, corrected for its size, and set against HSE06's band edges, with the 4f electrons of Dy held in the core, as many as Dy³⁺ has", "program": "VASP 6.6.1, with our DFT code for the band edges and the permittivity, and pydefect 0.10.1 for the correction", "known_error": "This sort of defect wasn't checked systematically, but donors' levels deeper than 0.1 eV were 0.4 eV from measured ones on average, and anion vacancies' 0.6 eV; any level at which the 4f shell of Dy gains or loses an electron is missing, and so is any charge that needs one; formation energies were 0.5 eV off for Schottky and Frenkel pairs, nearly all in halides, and a like calculation of neutral oxygen vacancies was 0.8 eV off."}, "notes": ["Charges from +1 to −1 were calculated, in a supercell of 48 atoms whose images lie 10.3 Å apart. There, at one mean-value k-point, away from Γ, VASP relaxed eight defect structures with PBEsol, and then, with r²SCAN, the best at each charge that the defect held. A relaxation stops, often at its first step in the second functional, once it is predicted to gain under 4 meV more in the first or 8 meV in the second, and that gain is counted. One that runs out of steps may have up to 50 meV left. The size correction (after Kumagai and Oba) uses a static permittivity of 12.8 to 12.9 by axis.", "The 4f electrons of Dy are held in the core, so any band edge, level or trapping that they would bring is left out.", "Only the nearest neighbours are listed, so longer bonds may be left out.", "The remaining notes are on the crystal's structure and ground state.", "With spin–orbit coupling a gap in r²SCAN is usually too narrow, so it needn't be nearer the real one than the gap without."], "caution": "Some of these results are doubtful; see the notes after them.", "structure": {"cell": {"a": 5.509, "c": 11.079}, "sites": [["Be", "2a", 0, 0, 0], ["Be", "2c", 0, 0.5, 0.25], ["Sn", "2b", 0, 0, 0.5], ["Ge", "2d", 0, 0.5, 0.75], ["As", "8g", 0.21, 0.2363, 0.1298]], "relaxed_in": "r²SCAN", "starting_structure": "a calculated one from the Open Quantum Materials Database"}, "values": {"host_band_gap_eV": 1.3, "stable_charges": [0, -1], "transition_levels": [{"charges": "0/-1", "above_valence_band_eV": 0.03, "below_conduction_band_eV": 1.28, "kind": "shallow acceptor"}], "formation_energy_with_fermi_level_at_valence_band_top_eV": {"0": 2.74, "-1": 2.77}, "formation_energy_with_fermi_level_in_mid_gap_eV": 2.11, "growth_for_these_energies": {"favours_the_defect": "most", "chemical_potentials_from_elements_at_0_K_eV": {"Dy": -3.35, "Sn": -0.29}, "in_equilibrium_with": ["the phases into which the crystal would decompose, in its place", "solid BeGeAs₂ from the Materials Project", "solid BeAs₂ (structure by analogy)", "solid DyAs from the Materials Project", "solid DyBe₃As₃ from Alexandria"]}}, "ground_state": {"method": "r²SCAN", "program": "our DFT code", "energy_above_hull_meV_per_atom": 11, "magnetic_order": "none"}, "notes_on_the_results": {"notes": ["Aligned by the mean electrostatic potential, HSE06's valence-band top lies 0.19 eV below r²SCAN's, and its conduction-band bottom 0.17 eV above r²SCAN's, whose gap is 0.94 eV with the supercell's settings. These values leave out spin–orbit coupling, which narrows the ground state's gap by 0.10 eV. Unless it is said below, a deep level stays put while those edges move, so its depth changes by that edge's shift.", "The level (0/−1) is shallow: no deeper state of its hole was found by a search that began in PBEsol, and a hydrogen-like model with a calculated band mass of 0.36 free-electron masses binds it by roughly 0.029 eV. No positive state was found to be stable in the gap (though the crossing (+1/−1) lies only 0.26 eV inside the valence band).", "At a charge of −1, it has 4 As at 2.71 Å, where Sn had 4 As at 2.59 Å.", "At a charge of +1 it or the atoms near it can rearrange, but the best such structure that was found misses being stable by 0.54 eV where it comes nearest: it has 4 As at 2.72 to 2.84 Å, where Sn had 4 As at 2.59 Å, and lies 0.7 Å off the site.", "These energies put the crystal 11 meV per atom above its competing phases of other formulas, which is within the functional's error, so it is taken as level with them, which narrows the chemical potentials' range or fixes them.", "These numbers aren't settled, and are only for information. With the Fermi level at the valence-band top, the formation energy came out at 3.28 eV at a charge of +1.", "The remaining notes are on the crystal's structure and ground state.", "At its size, the gap in r²SCAN is typically 20 to 40% too narrow, by our tests, and can be under half the real one."]}, "run_times": {"this_property": ["Our DFT code, r²SCAN single point (8 atoms, 4×4×4 k-mesh): 7 s on 4 vCPUs (AMD EPYC).", "Our DFT code, HSE06 single point with band energies (8 atoms, 5×5×5 k-mesh, bands at 2 k-points): 60 s on 16 vCPUs (AMD EPYC).", "Our DFT code, r²SCAN single point with band energies (8 atoms, 128 k-points, bands at 4 k-points): 23 s on 4 vCPUs (Intel Xeon).", "Our DFT code, r²SCAN DFPT Γ-point phonons, permittivity and Born charges with their ground state (8 atoms, 128 k-points, 432-point k-mesh for the density and further k-points of its own for the field's response): 59 s on 16 vCPUs (AMD EPYC).", "pydefect, finite-size charge corrections, 7 runs: 2 to 3 s each on 4 vCPUs (AMD EPYC), summing to 16 s.", "Its runs, timed or not, include those on the perfect crystal, and any on an element, but not those behind its hull of competing phases."]}}